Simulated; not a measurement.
{"formula": "Ba3Nb6Si4O26", "space_group": "P-62m", "property": "surface energy and band edges", "of": {"face": "(1 0 -1 0)", "termination": "2 O, with Ba at 0.90 Å beneath it as cut"}, "method": {"name": "r²SCAN on a slab, with HSE06 for the band edges that are marked so", "program": "dft", "known_error": "In our tests on ten faces, ionisation energies were on average 0.4 eV off in HSE06 and 0.8 in r²SCAN, and up to 1.1 and 1.7 too low (MgO), and seven faces' affinities 0.3 and 0.4 eV off on average, and up to 0.9 and 1.2; the surface energy is untested."}, "notes": ["The band edges are the crystal's own, and leave out the face's states in the gap.", "The cut isn't flat, but goes round some atoms.", "The cut breaks 11.5 Ba–O (2.88 to 2.95 Å) and 5.7 Nb–O (2.05 Å) bonds per nm², for the two new faces together.", "The slab is bare and stoichiometric. A learned potential (PET-OMat) chose its cut and starting positions, from which r²SCAN relaxed it, with its middle held. A reconstruction may have been missed.", "The remaining notes are on the crystal's structure and ground state.", "The gap in r²SCAN is typically 20 to 30% too narrow, by our tests."], "caution": "Some of these results are doubtful; see the notes after them.", "structure": {"cell": {"a": 9.05, "c": 7.713}, "sites": [["Ba", "3f", 0.3978, 0, 0], ["Nb", "6i", 0.7619, 0, 0.2565], ["Si", "4h", "1/3", "2/3", 0.2924], ["O", "2d", "1/3", "2/3", 0.5], ["O", "3f", 0.7746, 0, 0], ["O", "3g", 0.7156, 0, 0.5], ["O", "6i", 0.1772, 0, 0.2703], ["O", "12l", 0.1837, 0.696, 0.2138]], "relaxed_in": "r²SCAN", "starting_structure": "a measured one from the Crystallography Open Database", "slab": {"atoms": 117, "thickness_A": 23.5, "surface_cell": {"a": 7.71, "b": 9.05, "gamma": 90.0}}}, "values": {"surface_energy_J_per_m2": 1.06, "ionisation_energy_eV": 7.67, "electron_affinity_eV": 4.75, "ionisation_energy_hse06_eV": 8.46, "electron_affinity_hse06_eV": 4.59, "gap_at_face_eV": 1.76, "filled_surface_states_above_valence_top_eV": 1.16, "tensile_surface_stress_averaged_over_directions_N_per_m": 1.6, "outer_atoms_move_out_from_slab_middle_A": {"O": -0.05}}, "ground_state": {"method": "r²SCAN", "program": "dft", "energy_above_hull_meV_per_atom": 0, "magnetic_order": "none"}, "notes_on_the_results": {"notes": ["The surface stress isn't converged with thickness: a thinner slab gives 2.2 N/m."]}, "run_times": {"this_property": ["The learned potential PET-OMat, first guess at the structure, which DFT may not use (39 atoms): 12 s on 4 vCPUs (AMD EPYC).", "The learned potential PET-OMat, screening and relaxations of candidate slabs, 4 runs: from 2.8 min (at most 128 atoms, 1 face) to 12 min (at most 200 atoms, 5 faces) on 16 vCPUs (AMD EPYC), summing to 28 min.", "r²SCAN relaxation in a fixed cell, 7 runs (cell with vacuum): from 28 s (78 atoms, 4 k-points, 6 steps) to 9.8 min (195 atoms, 15 k-points, 8 steps) on 16 vCPUs (Intel Xeon), summing to 22 min.", "r²SCAN single point, 13 runs: from 12 s (78 atoms, 4 k-points, cell with vacuum) to 12 min (195 atoms, 32 k-points, cell with vacuum) on 16 vCPUs (Intel Xeon), summing to 40 min.", "r²SCAN single point, 3 runs (39 atoms, 36 k-points): 21 to 82 s each on 4 vCPUs (Intel Xeon), summing to 2.4 min.", "r²SCAN single point with band energies, 2 runs (117 atoms, 9 k-points, cell with vacuum): 1.7 min (bands at 6 k-points) and 3.5 min (bands at 14 k-points) on 16 vCPUs (Intel Xeon).", "r²SCAN single point with band energies (39 atoms, 3×3×3 k-mesh, bands at 1 k-point): 34 s on 4 vCPUs (Intel Xeon).", "HSE06 single point with band energies (39 atoms, 3×3×3 k-mesh, bands at 1 k-point): 77 s on 16 vCPUs (AMD EPYC).", "HSE06 single point, 3 runs (cell with vacuum): from 97 s (78 atoms, 4 k-points) to 18 min (117 atoms, 6 k-points) on 16 vCPUs (Intel Xeon), summing to 21 min.", "Together these used 32 vCPU-hours.", "These runs were for 3 cuts of its faces together."]}}